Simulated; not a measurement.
{"guest": "Ti", "face": "NbSi₂(10-12)", "about": "Ti in place of Nb, from the face inwards. That bears on whether it gathers at the face of a growing film of NbSi2, or is buried in it. The face was cut from the crystal with a = 4.81, c = 6.61 Å, with Si outermost.", "method": "Plane-wave PAW DFT in VASP 6.6.1, with its usual datasets at 450 eV. rev-vdW-DF2 made the structures, from the proposals of the learned potential PET-MAD. RPBE, BEEF-vdW and r²SCAN+rVV10 are single points on those, with all lengths scaled to each one's own lattice. The face is an ideal one, in a small cell with no other defect, and energies are electronic unless they say otherwise. The slab is Nb24Si52, 10.2 Å thick with its lowest 24 atoms held, in a cell of 1.02 nm² by 23.9 Å. Its k-mesh is 2×2 shifted for structures and 4×3 shifted for energies, which are extrapolated from a Gaussian smearing of 0.2 eV, and have a dipole correction. The slab's runs have no spin, and each state was tested for a magnet from one start in rev-vdW-DF2. As the clean slab relaxed, an atom moved by 0.39 Å from the ideal cut. Against rev-vdW-DF2's, lengths are +0.5% in RPBE, +0.0% in BEEF-vdW, -0.4% in r²SCAN+rVV10. The guest is counted from solid Ti, and the atom that it replaces from solid Nb, which needn't be in equilibrium with this compound.", "search": "One Nb atom was replaced in each of 4 of its planes. At each site, PET-MAD relaxed 32 starts up to 1.5 Å off the site, and DFT the lowest one or two that stayed within 2.4 Å of it and left the other atoms on theirs. Any structure in which whole planes of the film had slid was set aside, even if lower, since these values are for the unfaulted film. The guest may be lower between the atoms, on top of the face, or where a neighbour has filled the site, none of which is sought here, and nor is any barrier.", "known_errors": ["Our check against measurements, mostly quoted ones, had only lone atoms in pure metals, with no halogen and only two on a lattice site. It added the interstitials' zero-point energies. For the deepest H's energy against the enthalpy of solution in the bulk, in 14 cases (H), rev-vdW-DF2 was off by a mean 0.11 eV (24% of their mean size), and by 21% in the changes between them, which met our mark. The first figure is 42% in RPBE, 52% in BEEF-vdW and 23% in r²SCAN+rVV10. For the face's state against the deepest, beside the enthalpy of segregation, in 15 cases (C, S, Si and H), rev-vdW-DF2 was off by a mean 0.29 eV (23% of their mean size), and by 56% in the changes between them, which missed our mark. The first figure is 25% in RPBE, 25% in BEEF-vdW and 30% in r²SCAN+rVV10. Those on a lattice site were off by 0.70 eV (50%) and 0.75 eV (79%), against measurements that we had marked beforehand as weak.", "In random samples, the differences between a case's states and tops moved by a mean 0.01 eV (1% of their mean size) and at most 0.10 eV, in 174 cases, with two more k-points each way in rev-vdW-DF2. Lone atoms' formation energies then moved by a mean 0.01 eV (1% of their mean size) and at most 0.14 eV, in 171 cases. The Bader charges' grid wasn't tested.", "Our DFT code, a second code with its own datasets, differed on the energies between states and tops by a mean 0.02 eV (1% of their mean size) and at most 0.14 eV, in 122 cases, and in r²SCAN+rVV10 by a mean 0.02 eV (1% of their mean size) and at most 0.15 eV, in 122 cases. It didn't repeat the formation energies.", "On lattice sites, a larger slab moved those differences in rev-vdW-DF2 by a mean 0.11 eV (13% of their mean size) and at most 0.53 eV, in 18 cases, and the formation energies by a mean 0.09 eV (5% of their mean size) and at most 0.59 eV, in 20 cases.", "Between the atoms, a larger slab moved those differences in rev-vdW-DF2 by a mean 0.08 eV (4% of their mean size) and at most 0.37 eV, in 9 cases, and the formation energies by a mean 0.05 eV (4% of their mean size) and at most 0.20 eV, in 9 cases.", "With three times the starts, on the same potential, 1 of 119 states and 1 of 15 tops were new or over 0.05 eV lower."], "sites": [{"site_under_the_outermost_atoms_Å": 0.7, "the_guest_lies": "in the site", "formation_energy_eV": {"rev-vdW-DF2": -0.09, "RPBE": 0.0, "BEEF-vdW": -0.04, "r²SCAN+rVV10": -0.01, "range": "0.09 eV, of values near zero", "signs": "too near zero to tell"}, "energy_over_that_at_4.1_Å_eV": {"rev-vdW-DF2": -0.13, "RPBE": -0.12, "BEEF-vdW": -0.14, "r²SCAN+rVV10": -0.12, "range": "0.02 eV, 16% of their mean size", "signs": "agree"}, "in_rev-vdW-DF2": {"move_off_the_site_Å": 0.03, "height_over_the_clean_face's_outermost_atoms_Å": -0.72, "nearest_neighbours_Å": {"Si": [2.53, 2.56, 2.58, 2.63, 2.69, 2.73, 2.73, 2.75], "Nb": [3.23, 3.23]}, "bader_charge_e": 1.12, "largest_move_of_a_film_atom_Å": 0.05, "it_and_its_neighbours_Å": "Ti 0.00 0.00 -0.72; Si 0.25 2.42 -0.01; Si 1.18 -1.93 -1.92; Si -1.21 -0.77 -2.86; Si 2.37 -0.92 -0.02; Si -2.43 -0.92 -0.02; Si 2.37 1.18 -1.38; Si -0.07 2.15 -2.41; Si -2.40 1.16 -1.39; Nb -1.21 -2.96 -1.18; Nb 1.21 0.29 -3.71"}}, {"site_under_the_outermost_atoms_Å": 1.2, "the_guest_lies": "in the site", "formation_energy_eV": {"rev-vdW-DF2": -0.14, "RPBE": -0.05, "BEEF-vdW": -0.08, "r²SCAN+rVV10": -0.06, "range": "0.09 eV, of values near zero", "signs": "agree"}, "energy_over_that_at_4.1_Å_eV": {"rev-vdW-DF2": -0.18, "RPBE": -0.17, "BEEF-vdW": -0.18, "r²SCAN+rVV10": -0.17, "range": "0.01 eV, 6% of their mean size", "signs": "agree"}, "in_rev-vdW-DF2": {"move_off_the_site_Å": 0.02, "height_over_the_clean_face's_outermost_atoms_Å": -1.17, "nearest_neighbours_Å": {"Si": [2.56, 2.57, 2.65, 2.67, 2.67, 2.68, 2.79, 2.8], "Nb": [3.21, 3.22]}, "bader_charge_e": 1.14, "largest_move_of_a_film_atom_Å": 0.04, "it_and_its_neighbours_Å": "Ti 0.00 0.00 -1.17; Si 1.23 -0.87 -3.24; Si -1.20 -1.95 -2.34; Si -1.23 2.04 0.00; Si -2.35 -1.01 -0.40; Si 2.38 0.97 -1.90; Si -2.39 0.98 -1.90; Si 2.46 -1.05 -0.41; Si -0.02 2.21 -2.89; Nb 1.20 2.95 -0.75; Nb -1.19 0.23 -4.15"}}, {"site_under_the_outermost_atoms_Å": 3.3, "the_guest_lies": "in the site", "formation_energy_eV": {"rev-vdW-DF2": -0.06, "RPBE": 0.01, "BEEF-vdW": -0.01, "r²SCAN+rVV10": -0.01, "range": "0.07 eV, of values near zero", "signs": "too near zero to tell"}, "energy_over_that_at_4.1_Å_eV": {"rev-vdW-DF2": -0.1, "RPBE": -0.11, "BEEF-vdW": -0.11, "r²SCAN+rVV10": -0.12, "range": "0.02 eV, 18% of their mean size", "signs": "agree"}, "in_rev-vdW-DF2": {"move_off_the_site_Å": 0.01, "height_over_the_clean_face's_outermost_atoms_Å": -3.29, "nearest_neighbours_Å": {"Si": [2.58, 2.59, 2.6, 2.62, 2.7, 2.71, 2.72, 2.8, 2.83, 2.84], "Nb": [3.21, 3.24]}, "bader_charge_e": 1.13, "largest_move_of_a_film_atom_Å": 0.06, "it_and_its_neighbours_Å": "Ti 0.00 0.00 -3.29; Si -1.18 -0.77 -5.45; Si 1.20 -1.92 -4.54; Si 0.01 2.42 -2.34; Si 0.03 0.36 -0.70; Si -2.31 1.12 -4.13; Si -0.04 2.14 -4.95; Si 2.33 -1.10 -2.42; Si 0.00 -2.08 -1.41; Si -2.45 -1.11 -2.42; Si 2.47 1.13 -4.14; Nb -1.17 -2.95 -3.73; Nb 1.22 0.26 -6.28"}}, {"site_under_the_outermost_atoms_Å": 4.1, "the_guest_lies": "in the site", "formation_energy_eV": {"rev-vdW-DF2": 0.04, "RPBE": 0.12, "BEEF-vdW": 0.1, "r²SCAN+rVV10": 0.11, "range": "0.08 eV, of values near zero", "signs": "agree"}, "in_rev-vdW-DF2": {"move_off_the_site_Å": 0.01, "height_over_the_clean_face's_outermost_atoms_Å": -4.15, "nearest_neighbours_Å": {"Si": [2.59, 2.6, 2.61, 2.63, 2.71, 2.71, 2.72, 2.8, 2.83, 2.83], "Nb": [3.2]}, "bader_charge_e": 1.13, "largest_move_of_a_film_atom_Å": 0.05, "it_and_its_neighbours_Å": "Ti 0.00 0.00 -4.15; Si 1.16 1.95 -2.90; Si -0.07 -2.46 -4.98; Si 0.02 -0.29 -6.74; Si -1.20 0.78 -1.94; Si 2.32 1.11 -4.99; Si 0.04 2.11 -5.85; Si -2.33 -1.10 -3.27; Si -0.02 -2.17 -2.37; Si 2.45 -1.10 -3.26; Si -2.46 1.11 -5.00; Nb 1.19 -0.23 -1.19"}}], "run_times": ["rev-vdW-DF2 single points on a crystal at several volumes in VASP, 3 runs (1 to 9 atoms): 382 to 774 s each on 16 vCPUs (AMD EPYC).", "RPBE single points on a crystal at several volumes in VASP, 3 runs (1 to 9 atoms): 25 to 153 s each on 16 vCPUs (AMD EPYC, Intel Xeon).", "BEEF-vdW single points on a crystal at several volumes in VASP, 3 runs (1 to 9 atoms): 380 to 795 s each on 16 vCPUs (AMD EPYC).", "r²SCAN+rVV10 single points on a crystal at several volumes in VASP, 3 runs (1 to 9 atoms): 96 to 637 s each on 16 vCPUs (AMD EPYC).", "a search with the learned potential PET-MAD, 5 runs (76 atoms): 59 to 86 s each on 16 vCPUs (AMD EPYC).", "rev-vdW-DF2 relaxation of a slab in VASP, with the learned potential PET-MAD choosing the steps, 6 runs (76 atoms): 799 to 2,353 s each on 16 vCPUs (AMD EPYC, Intel Xeon).", "rev-vdW-DF2 single point on a slab in VASP, with Bader's charges by critic2, 5 runs (76 atoms): 550 to 3,015 s each on 16 vCPUs (AMD EPYC, Intel Xeon).", "RPBE, BEEF-vdW and r²SCAN+rVV10 single points on a slab in VASP, 5 runs (76 atoms): 5,394 to 25,157 s each on 16 vCPUs (AMD EPYC, Intel Xeon).", "rev-vdW-DF2 test for spin in VASP, 5 runs (76 atoms): 903 to 6,441 s each on 16 vCPUs (AMD EPYC)."]}